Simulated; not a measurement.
{"formula": "Cs2Ba(SeO3)2", "space_group": "R-3m", "property": "band gap", "method": {"name": "HSE06, without phonons or spin–orbit coupling, but for the values that name the coupling", "program": "dft", "known_error": "In our tests on crystals other than halides to which it gave 4 to 6 eV, HSE06 missed 14 measured band gaps by 0.4 eV on average, nearly always too narrow, and 28 edges of absorption by as much, either way."}, "notes": ["Coordinates of k are in the reciprocal axes of the conventional cell."], "values": {"band_gap_eV": 5.59, "gap_type": "direct", "valence_top_at": "zone-boundary point k = (0, 0, 1.5)", "conduction_bottom_at": "zone-boundary point k = (0, 0, 1.5)", "least_direct_gap_eV": 5.59, "band_gap_with_spin_orbit_eV": 5.59}, "structure": {"cell": {"a": 6.198, "c": 21.662}, "sites": [["Cs", "6c", 0, 0, 0.199], ["Ba", "3a", 0, 0, 0], ["Se", "6c", 0, 0, 0.3835], ["O", "18h", 0.1445, 0.8555, 0.5848]], "relaxed_in": "r²SCAN", "starting_structure": "a calculated one, made by putting other elements into a structure from the Materials Project or the Crystallography Open Database and relaxing it with the learned potential PET-OMat"}, "ground_state": {"method": "r²SCAN", "program": "dft", "energy_above_hull_meV_per_atom": 35, "band_gap_eV": 4.67, "magnetic_order": "none"}, "notes_on_the_results": {"notes": ["Spin–orbit coupling doesn't change the gap in r²SCAN on this structure, and so is taken not to change HSE06's."]}, "run_times": {"this_property": ["HSE06 single point with band energies (11 atoms, 25 k-points, bands at 5 k-points): 19 s on 16 vCPUs (Intel Xeon).", "r²SCAN+SOC single point with band energies (11 atoms, 50 k-points, with a search for the band edges over many further k-points): 9 s on 16 vCPUs (Intel Xeon).", "Together these used 7.5 vCPU-minutes.", "Of these, the runs added for a study of the band edges with spin–orbit coupling (methods run: r²SCAN+SOC) used 2.4 vCPU-minutes.", "A calculation may also rest on runs that weren't added for it."]}}